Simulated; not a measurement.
{"formula": "La2OSeCl2", "space_group": "Pmc2_1", "property": "refractive index and optical absorption", "method": {"name": "r²SCAN by independent particles, moved to HSE06's gap, without excitons, local fields, phonons or spin–orbit coupling", "program": "dft", "known_error": "In our tests on 54 crystals with direct gaps over 1.2 eV, it missed the refractive index measured below the gap by 3% on average, while Abbe numbers were about a quarter too high, and absorption near the edge was often only half the measured."}, "notes": ["r²SCAN misplaces the f levels of La, so the transitions from or to them are unreliable.", "The onsets share the error of HSE06's gap. In our tests on 150 semiconductors to which it gave 1 to 4 eV, HSE06 missed the measured gap by 0.3 eV on average, and was up to about 1 eV too narrow in ionic ones.", "The remaining notes are on the crystal's structure and ground state.", "The gap in r²SCAN is typically 20 to 30% too narrow, by our tests."], "structure": {"cell": {"a": 4.246, "b": 9.159, "c": 7.363}, "sites": [["La", "2a", 0, 0.1533, 0], ["La", "2b", 0.5, 0.2811, 0.4156], ["O", "2a", 0, 0.2336, 0.2916], ["Se", "2b", 0.5, 0.034, 0.7024], ["Cl", "2a", 0, 0.3623, 0.6868], ["Cl", "2b", 0.5, 0.3741, 0.0305]], "relaxed_in": "r²SCAN", "starting_structure": "a calculated one from the Alexandria database"}, "values": {"refractive_index_at_long_wavelengths": 2.19, "electronic_permittivity": 4.8, "refractive_index_at_589_nm": 2.28, "refractive_index_at_589_nm_by_polarisation": {"along a": 2.27, "along b": 2.22, "along c": 2.35}, "birefringence_at_long_wavelengths": 0.113, "birefringence_at_589_nm": 0.139, "abbe_number": 18, "onset_of_direct_absorption_at_1_per_μm_eV": 3.58, "onset_above_band_gap_eV": 0.73, "onset_of_direct_absorption_at_10_per_μm_eV": 4.02, "direct_absorption_at_589_nm_per_μm": 0, "efficiency_of_an_ideal_solar_cell_0.5_μm_thick_by_direct_absorption_percent": 2.5}, "ground_state": {"method": "r²SCAN", "program": "dft", "energy_above_hull_meV_per_atom": 80, "magnetic_order": "none"}, "notes_on_the_results": {"notes": ["Every transition is moved up by 0.48 eV, which makes the least direct gap 2.86 eV, as in HSE06. That is also its band gap, to within 0.02 eV.", "The transition across r²SCAN's least direct gap, at Γ, is weak: its Kane energy 2|p|²/m is 0.08 eV, as a mean over polarisations (0.00 along a, 0.00 along b and 0.24 along c). The first transition at that point whose mean Kane energy is 1 eV or more lies 0.97 eV higher.", "Direct absorption that is under 1 per μm, but can still matter in a thick piece, begins at the least direct gap of 2.86 eV.", "Some polarisation reaches 1 per μm at 3.05 eV, and at 3.74 eV all of them do, a spread of 0.70 eV. By axis, it is first reached at 3.58 eV along a, 3.74 eV along b and 3.05 eV along c.", "Up to 10 eV, the mean ε₂, smoothed by 0.1 eV, has peaks of 5.5 at 5.1 eV and 7.2 at 6.9 eV.", "Sunlight (AM1.5G) offers 2.8 mA/cm² above the band gap of 2.85 eV, of which a film 500 nm thick on a mirror, with no reflection at its front, absorbs 1.1. With only the radiative loss of a perfect absorber with that gap, a film's efficiency would be 2.5%."]}, "run_times": {"this_property": ["HSE06 single point (12 atoms, 32 k-points): 45 s on 16 vCPUs (Intel Xeon).", "r²SCAN single point with independent-particle optics (12 atoms, 60 k-points, 30-point k-mesh for the optics, 159 bands, k·p interpolation between the k-points): 2.1 min on 4 vCPUs (Intel Xeon).", "r²SCAN single point with independent-particle optics (12 atoms, 60 k-points, 1 k-point for the optics, 69 empty bands): 48 s on 4 vCPUs (Intel Xeon).", "Together these used 23 vCPU-minutes."]}}